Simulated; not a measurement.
{"formula": "Mn3Co4Sb", "space_group": "I4/mmm", "property": "Mössbauer parameters", "of": {"nucleus": "121Sb"}, "method": {"name": "r²SCAN", "program": "dft", "known_error": "In our tests its isomer shifts missed 16 measured ones by 0.5 mm/s on average, and its quadrupole couplings missed 83 measured ones of various elements, three of them Sb's, by 10% in the median."}, "notes": ["The parameters are for atoms at rest. Velocities are for the γ ray of 37.13 keV. The coupling is eQVzz, for the ground level's tabulated quadrupole moment Q of −543 mb (Stone, IAEA, INDC(NDS)-0833, 2021).", "The hyperfine field rests on the calculated magnetic order, leaves out its orbital and dipolar parts, and isn't given as a value. At Sb in Pd₂MnSb it was 15% too large (Phys. Rev. C 13, OSTI 7362589).", "The isomer shift is against InSb, from the density at the nucleus by a straight line that is fitted to the measured shifts of 16 sites. In our tests that line put InSb itself at +0.47 mm/s, and not at zero. How well it ranks similar crystals hasn't been tested.", "Spin–orbit coupling is left out, which can move the gradients at and beside Sb. In our tests it moved some heavy elements' by next to nothing, and Bi's in Bi₂Se₃ by over half.", "The gradients are those of the magnetic state, whose order, uneven filling of the orbitals or slight distortion can give a site a gradient or an asymmetry that the structure's symmetry forbids.", "The remaining notes are on the crystal's structure and ground state.", "r²SCAN puts the magnetic metals Cr, Fe and Co too low in energy beside many of their compounds, so one that has been made can seem unstable, most of all where that element is among its competing phases.", "r²SCAN can give a metal moments that are too large, or that the real one lacks, and can choose the wrong order.", "r²SCAN's large moments on Mn made several metals' volumes over 5% too large in our tests."], "values": {"sites": {"Sb": {"isomer_shift_mm_per_s": 3.72, "quadrupole_coupling_mm_per_s": -0.55, "Vzz_1e21_V_per_m2": 1.25, "asymmetry": 0, "Vzz_axis": "along c", "contact_hyperfine_field_T": null}}}, "structure": {"cell": {"a": 4.117, "c": 11.693}, "sites": [["Mn", "2a", 0, 0, 0], ["Mn", "4e", 0, 0, 0.2494], ["Co", "8g", 0, 0.5, 0.1297], ["Sb", "2b", 0, 0, 0.5]], "relaxed_in": "r²SCAN", "starting_structure": "a guess, made by putting other elements into another crystal's structure, and relaxing or resizing it with learned potentials"}, "ground_state": {"method": "r²SCAN", "program": "dft", "energy_above_hull_meV_per_atom": 18, "magnetic_order": "ferromagnetic"}, "notes_on_the_results": {"notes": ["At Sb the calculation gives a contact hyperfine field of +48.6 T, counted as positive along the crystal's net spin moment.", "By Löwdin's projections, Sb's valence shell holds 1.54 s and 3.77 p electrons, of which the p orbital along the axis of Vzz holds 1.23 electrons, and the two across it 1.27 each on average. These counts move charge from anions to cations, so they compare only between sites with like neighbours, and to about 0.03 electron. In our tests an imbalance of under 0.2 electron followed the gradient poorly. In a few test crystals an s electron was worth about −19 mm/s of shift, and a p electron +1."]}, "run_times": {"this_property": ["r²SCAN single point with electric field gradients, 2 runs (8 atoms, spin-polarised): 33 s (1,944 k-points) and 58 s (4,000 k-points) on 16 vCPUs (AMD EPYC).", "r²SCAN single point (8 atoms, 864 k-points, spin-polarised): 73 s on 4 vCPUs (AMD EPYC).", "Together these used 29 vCPU-minutes."]}}